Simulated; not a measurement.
{"formula": "Sr2Bi2O5", "space_group": "Pnma", "property": "relaxed structure and ground state", "method": {"name": "r²SCANh", "program": "dft", "in_general": "The crystal is relaxed with density functional theory in a plane-wave PAW code, using r²SCANh, a hybrid of r²SCAN with a tenth of exact exchange, with spin. DFT starts from a learned potential's guess (PET-MAD or PET-OMat) where that lies near the starting structure, and from the starting structure too where the guess goes far. A few collinear magnetic orders are tried wherever a moment survives, and the relaxation keeps the starting symmetry unless such an order lowers it. All this is at 0 K, for perfectly ordered crystals, without zero-point energy, spin–orbit coupling, a Hubbard U or long-range dispersion forces. Here r²SCAN relaxes each crystal first and searches its magnetic orders. r²SCANh then relaxes it again on a coarser k-mesh, and its energy is corrected to the usual mesh by the change that r²SCAN shows between the two. That leaves an error of about 2 meV per atom in an insulator, and up to 20 in a metal. Where both functionals give a crystal no moments and a gap of over 0.15 eV, and r²SCAN shows that the coarser mesh displaces its structure, that is corrected in the same way.", "caveats": ["Spin–orbit coupling, which is left out, may narrow this gap. In our tests on 266 insulators with bismuth, pooled over methods from PBE and r²SCAN to hybrids and G₀W₀, it took 0.45 eV off the gap in the median, and up to 1.7.", "It has also been described in Cmcm. This is the ordered structure in its subgroup Pnma."]}, "structure": {"cell": {"a": 14.388, "b": 6.171, "c": 7.651}, "sites": [["Sr", "4c", 0.0532, 0.25, 0.1233], ["Sr", "4c", 0.066, 0.25, 0.6267], ["Bi", "4c", 0.3094, 0.25, 0.3694], ["Bi", "4c", 0.3166, 0.25, 0.8834], ["O", "4c", 0.2595, 0.25, 0.6284], ["O", "8d", 0.0864, 0.5108, 0.3674], ["O", "8d", 0.0929, 0.5116, 0.882]], "relaxed_in": "r²SCANh", "starting_structure": "a calculated one from the Materials Project", "before_relaxation": {"space_group": "Pnma", "cell": {"a": 14.326, "b": 6.208, "c": 7.675}, "sites": [["Sr", "4c", 0.0527, 0.25, 0.123], ["Sr", "4c", 0.0654, 0.25, 0.6266], ["Bi", "4c", 0.3068, 0.25, 0.3675], ["Bi", "4c", 0.314, 0.25, 0.884], ["O", "4c", 0.2551, 0.25, 0.6278], ["O", "8d", 0.0874, 0.5091, 0.3671], ["O", "8d", 0.0938, 0.5101, 0.882]]}}, "values": {"volume_Å3_per_atom": 18.87, "density_g_per_cm3": 6.58, "formation_energy_eV_per_atom": -2.109, "band_gap_eV": 3.28, "least_direct_gap_eV": 3.35, "magnetic_order": "none"}, "notes_on_the_results": {"notes": ["Relaxed Sr₂Bi₂O₅: space group Pnma, 36 atoms in the primitive cell, 18.87 Å³ per atom, 6.58 g/cm³", "Neighbours: Sr1 has 6 O (2 at 2.51, 2 at 2.52 and 2 at 2.57 Å) [distorted SrO₆ trigonal prism]. Sr2 has 7 O at 2.56 to 2.78 Å. Bi1 and Bi2 have 3 O at 2.04 to 2.12 Å [BiO₃ trigonal pyramid]. O1 has 2 Bi at 2.11 and 2.12 Å (137° apart) and 1 Sr at 2.78 Å. O2 and O3 have 1 Bi at 2.04 Å and 3 Sr at 2.51 to 2.64 Å. The shortest Sr–Bi distance is 3.51 Å, Bi–Bi 3.58 Å and Sr–Sr 3.80 Å.", "Formation energy: −2.109 eV per atom, from fcc Sr (space group Fm-3m, ferromagnetic in the lowest state that our search found in r²SCANh, unlike the real metal; the moments lower it by about 15 meV per atom), rhombohedral Bi (space group R-3m) and O₂ molecules.", "Magnetism: no moments.", "r²SCAN had relaxed the crystal to 18.96 Å³ per atom.", "Band gap (r²SCANh): 3.28 eV, indirect, from Γ to a point near k = (0, 0.27, 0). At their nearest, the two edges' k-points lie 0.28 Å⁻¹ apart. The least direct gap is 3.35 eV, at a point near k = (0, 0.2, 0). Spin–orbit coupling, which is left out, may narrow this gap. In our tests on 266 insulators with bismuth, pooled over methods from PBE and r²SCAN to hybrids and G₀W₀, it took 0.45 eV off the gap in the median, and up to 1.7. On this structure r²SCAN's gap is 2.70 eV, and its least direct gap is 2.75 eV. Here k is in the reciprocal axes of the conventional cell."]}, "run_times": {"this_calculation": ["The learned potential PET-MAD, first guess at the structure, which DFT may not use (36 atoms): 17 s on 4 vCPUs (Intel Xeon).", "r²SCAN single point, 3 runs (36 atoms): from 14 s to 36 s (both of those: 60 k-points) on 16 vCPUs (AMD EPYC), summing to 66 s.", "r²SCAN single point (36 atoms, 8 k-points): 12 s on 4 vCPUs (AMD EPYC).", "r²SCAN relaxation (36 atoms, 18 k-points, 5 steps): 14 s on 16 vCPUs (AMD EPYC).", "r²SCANh relaxation (36 atoms, 8 k-points, 5 steps): 1.9 min on 16 vCPUs (Intel Xeon).", "r²SCAN single point with band energies, 3 runs (36 atoms, 18 k-points): from 12 s (bands at 18 k-points) to 45 s (bands at 7 k-points) on 16 vCPUs (AMD EPYC), summing to 79 s.", "r²SCANh single point with band energies (36 atoms, 18 k-points, bands at 2 k-points): 36 s on 32 vCPUs (AMD EPYC).", "Together these used 93 vCPU-minutes."]}}